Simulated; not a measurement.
{"series": "Single H atoms in oxygen vacancies in amorphous Ga₂O₃", "what_changes": "the site, named by the metals about the O that was taken out", "about": "These values are gathered from the members' own records, and the series may have further members that aren't given here. A pair of members is compared in the methods that have both. The methods disagree on it if two put it in opposite orders, each by more than any stated margin, and it's otherwise too close to tell if one is within that margin. Signs are counted likewise. A percentage is null where the mean size is within the margin. Agreement between methods doesn't show that they're right.", "quantities": [{"quantity": "the level (+1/−1) from the conduction edge, in eV", "methods_and_checks": ["Plane-wave PAW DFT, in periodic amorphous cells of about 72 metal atoms that a learned potential quenched and r²SCAN relaxed. r²SCAN found the structures, and the hybrids are single points there. DD-PBE0 has 1/ε∞ of exact exchange, and HISS is a double range-separated hybrid. \"HSE06, relaxed\" is no single point, but has each structure converged again in HSE06. At each charge DFT relaxed starting structures about the site, and for a full shell that stayed there a learned potential proposed more. The lowest form at the site was taken, which needn't be the lowest in the cell. Where hops were searched, it then settled, step by step, into any lower minimum that it reaches with its electrons kept, either over less than 0.2 eV or, if that minimum is no hop away, by a way no higher than its lowest hop. Values are for the settled form unless they say otherwise. Only forms with the H on metal were searched, and a hydroxyl beside trapped electrons may lie lower. Further electrons count as the defect's if a metal within 4.2 Å of the H has a good share of them, so their trap may be a new bond beside it. Some starts at −1 moved metals or an O by 1 to 3 Å to make room for one, and how fast such a form arises is unknown. The learned potential followed up only the first round of those starts, and only where that gave a new or lower form. A formation energy has the Fermi level at the conduction edge, counts O from ½O₂ and H from ½H₂ at rest, and has Kumagai and Oba's correction for a charge's images. A level (q/q′) is the Fermi level at which those charges tie. Levels are counted from the same method's conduction edge in the perfect cell, with its atoms at rest, so a negative one is in the gap and a positive one in the band. A site that has no such form, as one that traps nothing, has no value. From each method's conduction edge, 29 levels lay on average 0.57 eV higher in r²SCAN than in the RPA with G₀W₀'s edge, and 0.40 higher in HSE06 (19 and 14% of G₀W₀'s gap). DD-PBE0's and HISS's differed from the RPA's by 2 and 5% of it (root mean squares), though their gaps are 17% wider. In a larger sample r²SCAN's offset from the RPA was about 60% greater in Ga₂O₃ than in In-rich films, and HSE06's 35% (from seven and eight levels), so both probably understate a fall in levels with Ga. Shallow forms may ionise in a larger cell, and are commonest in films with little Ga. We found no measured thermodynamic level or formation energy of this defect in an amorphous film, so those and their trends with composition are unchecked. In crystalline ZnO, r²SCAN makes H on an O site a shallow donor, as is observed. Five of hydrogen's harmonic wavenumbers in crystalline ZnO and In₂O₃ were 5.3% from measured ones in r²SCAN (root mean square, with the stretches' anharmonicity taken out), which just misses our bar of 5%. This defect's two were 8% low and 5% high. HSE06's gap of amorphous InGaZnO₄ is 21% under measured ones, and DD-PBE0's and HISS's are 8 to 9% over."], "members": [{"member": "cell 1, site 108 (Ga3)", "r²SCAN": -0.18, "HSE06": -0.47, "DD-PBE0": -1.01, "HISS": -0.88, "HSE06, relaxed": -0.49}, {"member": "cell 1, site 178 (Ga3)", "r²SCAN": 0.65, "HSE06": 0.36, "DD-PBE0": -0.19, "HISS": -0.1, "HSE06, relaxed": 0.34}, {"member": "cell 1, site 80 (Ga3)", "r²SCAN": 0.45, "HSE06": 0.17, "DD-PBE0": -0.37, "HSE06, relaxed": 0.15}, {"member": "cell 2, site 114 (Ga4)", "r²SCAN": 0.61, "HSE06": 0.4, "DD-PBE0": -0.09, "HISS": 0.17, "HSE06, relaxed": 0.37}, {"member": "cell 2, site 148 (Ga3)", "r²SCAN": -0.19, "HSE06": -0.47, "HISS": -0.91, "HSE06, relaxed": -0.49}, {"member": "cell 2, site 154 (Ga3)", "r²SCAN": 0.01, "DD-PBE0": -0.77, "HISS": -0.61, "HSE06, relaxed": -0.27}, {"member": "cell 3, site 104 (Ga3)", "r²SCAN": 0.27, "HSE06": 0.02, "DD-PBE0": -0.49, "HISS": -0.34, "HSE06, relaxed": -0.01}, {"member": "cell 3, site 144 (Ga3)", "r²SCAN": 0.3, "HSE06": 0.06, "DD-PBE0": -0.46, "HISS": -0.29, "HSE06, relaxed": 0.03}, {"member": "cell 3, site 165 (Ga3)", "r²SCAN": 0.4, "HSE06": 0.2, "DD-PBE0": -0.32, "HISS": -0.2}, {"member": "cell 4, site 104 (Ga3)", "HSE06": -0.4, "DD-PBE0": -0.95, "HISS": -0.8, "HSE06, relaxed": -0.43}, {"member": "cell 4, site 179 (Ga3)", "r²SCAN": 0.29, "HSE06": 0.02, "DD-PBE0": -0.51, "HISS": -0.4, "HSE06, relaxed": 0.0}, {"member": "cell 4, site 93 (Ga4)", "r²SCAN": 0.21, "HSE06": -0.04, "DD-PBE0": -0.55, "HISS": -0.36, "HSE06, relaxed": -0.06}, {"member": "cell 5, site 112 (Ga3)", "HSE06": 0.04, "DD-PBE0": -0.45, "HSE06, relaxed": 0.01}, {"member": "cell 5, site 136 (Ga3)", "r²SCAN": 0.32, "HSE06": -0.01, "DD-PBE0": -0.58, "HISS": -0.52, "HSE06, relaxed": -0.03}, {"member": "cell 5, site 165 (Ga3)", "r²SCAN": 0.75, "HSE06": 0.54, "DD-PBE0": 0.06, "HISS": 0.28, "HSE06, relaxed": 0.49}, {"member": "cell 6, site 112 (Ga3)", "r²SCAN": 0.02, "HSE06": -0.19, "HISS": -0.42, "HSE06, relaxed": -0.23}, {"member": "cell 6, site 126 (Ga3)", "r²SCAN": 0.58, "HSE06": 0.28, "HISS": -0.1, "HSE06, relaxed": 0.23}, {"member": "cell 6, site 144 (Ga3)", "r²SCAN": 0.18, "DD-PBE0": -0.68, "HISS": -0.61}, {"member": "cell 7, site 131 (Ga3)", "r²SCAN": 0.7, "HSE06": 0.49, "DD-PBE0": 0.0, "HISS": 0.2, "HSE06, relaxed": 0.47}, {"member": "cell 7, site 166 (Ga3)", "HSE06": -0.13, "HISS": -0.46}, {"member": "cell 7, site 179 (Ga3)", "r²SCAN": -0.29, "HSE06": -0.57, "DD-PBE0": -1.09, "HISS": -0.95}, {"member": "cell 8, site 129 (Ga3)", "r²SCAN": 0.09, "HSE06": -0.13, "DD-PBE0": -0.63, "HISS": -0.45, "HSE06, relaxed": -0.15}, {"member": "cell 8, site 156 (Ga3)", "r²SCAN": 0.23, "HSE06": 0.02, "DD-PBE0": -0.47, "HISS": -0.22, "HSE06, relaxed": -0.01}, {"member": "cell 8, site 83 (Ga3)", "r²SCAN": 0.37, "HSE06": 0.05, "DD-PBE0": -0.5, "HISS": -0.43, "HSE06, relaxed": 0.02}]}, {"quantity": "the level (+1/−1) from the conduction edge once each charge has made the most downhill of its lowest few hops, if any, in eV"}, {"quantity": "the formation energy at charge +1, in eV"}, {"quantity": "the formation energy at charge −1, in eV"}, {"quantity": "the energy of filling the same site's vacancy from H₂, from charge 0 to +1, for each H and with electrons at the conduction edge, in eV"}, {"quantity": "the energy of filling the same site's vacancy from H₂, from charge +2 to +1, for each H and with electrons at the conduction edge, in eV"}, {"quantity": "the barrier of the lowest hop found at charge +1 (from H on metal to a hydroxyl), in eV"}, {"quantity": "the barrier of the lowest hop found at charge +1 (H moves among the metals), in eV"}]}